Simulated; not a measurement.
{"formula": "LiCoO2", "space_group": "R-3m", "property": "the elastic constants, and the bulk, shear and Young's moduli", "method": {"name": "small strains, starting from the crystal as relaxed in BEEF-vdW", "program": "VASP 6.6.1", "run_in": "BEEF-vdW", "as_run": ["VASP strained the relaxed crystal, in BEEF-vdW."], "in_general": "The cell is strained slightly along each independent direction, its atoms are relaxed, and the elastic constants are read from the stresses, in the ground state's own method and magnetic order. The moduli are Hill's means for a dense polycrystal at 0 K. They say how a perfect crystal gives at first, and nothing of when it yields or breaks. Our DFT code, VASP or ABINIT gives the forces and stresses, and our own scripts fit the constants to them. Outside our DFT code they also relax the atoms, and they correct VASP's stress for its cutoff."}, "notes": ["VASP strained the relaxed crystal, in BEEF-vdW."], "values": {"bulk_modulus_in_GPa": 145, "shear_modulus_in_GPa": 86, "Young's_modulus_in_GPa": 215}, "structure": {"cell": {"a": 2.86, "c": 14.069}, "sites": [["Li", "3a", 0, 0, 0], ["Co", "3b", 0, 0, 0.5], ["O", "6c", 0, 0, 0.2398]], "relaxed_in": "BEEF-vdW", "starting_structure": "a measured one from the Crystallography Open Database"}, "notes_on_the_results": {"notes": ["Elastic constants in GPa (atoms relaxed under strains of about 1%, x along a and y in the plane of a and b): C₁₁ = 339, C₁₂ = 93.8, C₁₃ = 62.7, C₃₃ = 223, C₄₄ = 55.1, C₁₄ = −6.7.", "A polycrystal, by Hill's mean: bulk modulus 145 GPa, shear modulus 85.7 GPa, Young's modulus 215 GPa, Poisson's ratio 0.25."]}, "run_times": {"this_calculation": ["The learned potential PET-OMat, finite-difference Hessian to precondition DFT's relaxation, 4 runs (4 atoms): 10 s each on 4 vCPUs (AMD EPYC), summing to 40 s.", "VASP, BEEF-vdW relaxation in a fixed cell for the elastic constants, 4 runs (4 atoms, 500 k-points, 3 steps): 64 to 73 s each on 16 vCPUs, summing to 4.6 min.", "Together these used 76 vCPU-minutes."]}}